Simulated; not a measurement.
{"formula": "Ca2NiPtZn", "space_group": "Imm2", "property": "relaxed structure and formation energy", "method": {"name": "r²SCAN", "program": "our DFT code", "known_error": "On alloys and other crystals with few anions or none in our tests, it missed measured formation enthalpies by 0.05 eV per atom and volumes by 1.5% on average. Its competing phases and elements may have used one too. Put on one zero, their energies agreed within 0.13 meV per atom in nine of ten, but about one magnetic run in fifty ended in another state."}, "notes": ["A learned potential took the relaxation's first steps, and DFT finished it. No distortion of lower symmetry was looked for, except any that an order of spins or orbitals brings, so the crystal may be unstable against one.", "The values with spin–orbit coupling rest on a further run, with no atom moved. All the others leave it out. In our tests on six compounds, our DFT code and VASP differed by 0.01 eV per atom on average in the coupling's effect on the formation energy.", "The hull is built from a list of measured and predicted phases of these elements, in the same method. Most of those were relaxed by a learned potential and then loosely by DFT, which in a few left the potential's cell as it was.", "In our tests the cohesive energies of 22 transition metals missed by 0.4 eV per atom on average, and a compound carries its elements' errors in proportion.", "The states at the Fermi level are averaged over about 0.1 eV.", "Our list of phases has no other structure of this formula, so none was compared."], "structure": {"cell": {"a": 4.185, "b": 8.746, "c": 5.434}, "sites": [["Ca", "4d", 0, 0.3019, 0], ["Ni", "2a", 0, 0, 0.2512], ["Pt", "2a", 0, 0, 0.7301], ["Zn", "2b", 0, 0.5, 0.5116]], "relaxed_in": "r²SCAN", "before_relaxation": {"source": "a calculated one from the Open Quantum Materials Database", "space_group": "Imm2", "cell": {"a": 4.237, "b": 8.769, "c": 5.47}, "sites": [["Ca", "4d", 0, 0.3018, 0], ["Ni", "2a", 0, 0, 0.2558], ["Pt", "2a", 0, 0, 0.7319], ["Zn", "2b", 0, 0.5, 0.5111]]}}, "values": {"formation_energy_eV_per_atom": -0.596, "energy_above_hull_meV_per_atom": 6, "cohesive_energy_eV_per_atom": 3.79, "band_gap_eV": 0.0, "states_at_fermi_level_per_eV_per_atom": 0.45, "unenhanced_sommerfeld_coefficient_mJ_per_K2_per_mol_of_atoms": 1.07, "density_g_per_cm3": 6.67, "volume_Å3_per_atom": 19.89, "magnetic_order": "none", "formation_energy_with_spin_orbit_eV_per_atom": -0.583, "band_gap_with_spin_orbit_eV": 0.0, "states_at_fermi_level_with_spin_orbit_per_eV_per_atom": 0.47, "dimensions_of_bonding": 3, "is_polar": true, "nearest_neighbours_Å": {"Ni–Zn": 2.46, "Pt–Zn": 2.59, "Ca–Ni": 2.97}, "neighbours": {"Ca": "3 Ni (1 at 2.97 and 2 at 3.03 Å), 3 Pt (2 at 2.99 and 1 at 3.02 Å), 4 Zn (1 at 3.17, 1 at 3.28 and 2 at 3.37 Å) and 5 Ca (1 at 3.47 and 4 at 3.55 Å)", "Ni": "2 Zn at 2.46 Å, 2 Pt at 2.60 and 2.83 Å and 6 Ca (2 at 2.97 and 4 at 3.03 Å)", "Pt": "2 Zn at 2.59 Å, 2 Ni at 2.60 and 2.83 Å and 6 Ca (4 at 2.99 and 2 at 3.02 Å)", "Zn": "2 Ni at 2.46 Å, 2 Pt at 2.59 Å and 8 Ca (2 at 3.17, 2 at 3.28 and 4 at 3.37 Å) [icosahedron]"}, "lowest_mixture_of_other_formulas": [{"formula": "CaNi3Zn2", "space_group": "P6/mmm", "share_of_atoms": 0.363, "formation_energy_eV_per_atom": -0.251, "structure_is_from": "OQMD"}, {"formula": "Ca7Pt3", "space_group": "Pnma", "share_of_atoms": 0.326, "formation_energy_eV_per_atom": -0.769, "structure_is_by_analogy": true}, {"formula": "Ca2Pt2Zn", "space_group": "Immm", "share_of_atoms": 0.256, "formation_energy_eV_per_atom": -0.952, "structure_is_by_analogy": true}, {"formula": "CaNi2Zn3", "space_group": "P6/mmm", "share_of_atoms": 0.056, "formation_energy_eV_per_atom": -0.31, "structure_is_from": "the Materials Project"}], "energy_above_that_mixture_meV_per_atom": 6}, "notes_on_the_results": {"notes": ["The formation energy is relative to fcc Ca, ferromagnetic fcc Ni, fcc Pt and hcp Zn.", "No lower state came from starting with parallel or opposed spins."]}, "run_times": {"relaxation_and_ground_state": ["The learned potential PET-OMat, first guess at the structure, which DFT may not use (5 atoms): 7 s on 4 vCPUs (Intel Xeon).", "Our DFT code, r²SCAN single point, 10 runs: from 10 s (5 atoms, 480 k-points, light settings) to 41 s (10 atoms, 160 k-points, spin-polarised, light settings) on 4 vCPUs (AMD EPYC), summing to 3.0 min.", "Our DFT code, r²SCAN single point, 3 runs (10 atoms, spin-polarised, light settings): from 18 s to 30 s (both of those: 240 k-points) on 16 vCPUs (AMD EPYC), summing to 72 s.", "Our DFT code, r²SCAN relaxation (5 atoms, 432 k-points, 5 steps): 22 s on 4 vCPUs (AMD EPYC).", "Our DFT code, r²SCAN single point with band energies (5 atoms, 480 k-points, bands at 331 k-points): 38 s on 4 vCPUs (AMD EPYC).", "Our DFT code, r²SCAN single point with density of states (5 atoms, 245 k-points, 1,960-point k-mesh for the density of states): 27 s on 4 vCPUs (AMD EPYC).", "Our DFT code, r²SCAN+SOC single point with density of states (5 atoms, 245 k-points, 1,960-point k-mesh for the density of states): 38 s on 16 vCPUs (AMD EPYC).", "Together these used 47 vCPU-minutes."]}}